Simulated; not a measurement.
{"material": "amorphous As₄₀Te₄₅Se₁₅", "family": "infrared chalcogenide glasses", "design": {"base": "Te", "second": "Se", "second_percent": 15, "third": "As", "third_percent": 40, "fourth": null, "fourth_percent": 0}, "nominal_atomic_percent": {"As": 40.0, "Se": 15.0, "Te": 45.0}, "method": "One cell of this glass, which learned potentials quenched from the melt and DFT then relaxed. One cell's values scatter about the glass's. The melts were cooled under a load, which was chosen to bring six trial glasses near their measured densities. So fast a quench leaves more disorder than a real glass has, and the composition may really crystallise or unmix. VASP then calculated the cells in r²SCAN+rVV10 at one k-point, without spin. A cell counts as relaxed if no force is over 0.15 eV/Å. A learned potential proposes how the ions follow a strain or a field, and directions in which it slides are pinned. That can leave one cell's modulus a fifth too high. The moduli are Voigt's averages, an upper bound. Neighbours are counted within 0.4 Å of the sum of their covalent radii but not across four-membered rings, and their means are over the atoms. The mean bond length averages each kind of bond's median. The formation energy is from the elements' crystals and molecules, whose runs had their own cutoff and k-meshes, with no correction. The electrons' responses are plain r²SCAN's. The spectrum is of independent electrons on a finer mesh, with the empty bands raised by HSE06's shift. Tauc's line is fitted where α is 100,000 to 400,000 per cm. The index is at 1550 nm, from that spectrum alone. The index leaves out the defects' absorption, below the Tauc gap or under 0.25 eV in r²SCAN. A nearly gapless cell's index can be a fifth from the others'.", "check_against_measurements": {"summary": "Against measurements on chalcogenide films and glasses, this method's mean error, and its root-mean-square error in a change, were: density 3% low and 4% (32 cases, and 1 with no value); Young's modulus 14% low and 20% (32 cases); index 7% high and 11% (18 cases); dielectric constant κ 4% high and 24% (8 cases, and 2 with no value); Tauc gap 22% low and 29% (27 cases). Over amorphous materials of all sorts, they were 1% high and 2% for 50 bond lengths, and 1% high and 13% for 53 coordination numbers. Between like materials the Tauc gap did no better than predicting no change. There were too few cases to judge dielectric constant κ. No formation energy or thermal conductivity was compared.", "properties": {"density": {"bar": "met", "least_change_taken_as_resolved": "10%"}, "Young's modulus": {"bar": "missed, with an error in a change of 20%, against a bar of 13% and 44% for predicting no change", "least_change_taken_as_resolved": "22%"}, "refractive index": {"bar": "missed, with an error in a change of 11%, against a bar of 3.5% and 22% for predicting no change", "least_change_taken_as_resolved": "13%"}, "mean bond length": {"bar": "missed, with an error in a change of 2.7% among films, against a bar of 2% and 22% for predicting no change", "least_change_taken_as_resolved": "4%"}, "mean coordination number": {"bar": "missed, with an error in a change of 13% (15% among films), against a bar of 10% and 69% for predicting no change", "least_change_taken_as_resolved": "17%"}}, "failed": {"Tauc gap, between like materials": "an error in a change of 29%, against a bar of 9% and 24% for predicting no change"}}, "atoms_in_the_cell": {"As": 40, "Se": 15, "Te": 45}, "density_g_per_cm3": 5.263, "youngs_modulus_gpa": 18.977, "mean_coordination": 2.48, "mean_bond_length_angstrom": 2.614, "formation_energy_ev_per_atom": 0.08, "bulk_modulus_gpa": 18.045, "shear_modulus_gpa": 7.162, "failures": [], "structure_from_the_learned_potential": {"cubic_cell_side_angstrom": 14.592, "positions_angstrom": {"As": [[10.483, 1.085, 12.131], [10.441, 1.4, 0.067], [13.199, 10.838, 0.404], [8.517, 10.746, 8.661], [5.422, 10.374, 6.992], [1.475, 0.818, 5.075], [9.809, 0.549, 3.211], [11.883, 10.037, 10.33], [13.135, 0.323, 8.203], [5.121, 7.809, 14.579], [3.657, 2.872, 12.542], [4.227, 1.267, 14.316], [4.15, 1.128, 9.67], [3.833, 7.762, 8.445], [7.865, 8.723, 1.971], [8.006, 3.812, 3.868], [1.596, 5.328, 13.597], [14.239, 7.861, 11.865], [0.004, 10.029, 3.982], [8.668, 8.95, 6.95], [12.105, 12.441, 10.936], [8.44, 7.136, 13.308], [3.023, 10.92, 7.021], [13.719, 3.359, 3.501], [6.018, 11.279, 12.891], [5.654, 4.628, 3.114], [11.567, 6.674, 6.532], [3.312, 12.518, 8.88], [7.554, 0.918, 6.047], [13.094, 3.287, 10.177], [6.591, 12.362, 6.114], [6.311, 8.182, 12.418], [7.198, 6.623, 0.796], [11.108, 11.658, 4.005], [11.686, 8.969, 1.062], [10.912, 6.189, 4.146], [2.726, 12.342, 5.011], [7.47, 2.057, 9.905], [5.447, 6.161, 11.301], [6.19, 10.333, 9.372]], "Se": [[7.515, 1.162, 3.051], [8.157, 0.377, 8.406], [11.229, 9.313, 3.389], [3.97, 3.818, 4.574], [1.388, 2.949, 13.362], [12.272, 9.104, 12.513], [11.068, 9.052, 6.78], [7.789, 3.315, 6.201], [8.613, 6.249, 4.721], [5.477, 2.98, 8.897], [5.827, 9.813, 1.257], [2.778, 14.291, 13.241], [2.304, 10.576, 3.426], [4.157, 14.394, 7.622], [9.817, 0.159, 5.611]], "Te": [[1.766, 2.13, 9.117], [11.592, 2.541, 8.161], [3.025, 7.219, 5.011], [9.261, 9.681, 14.498], [13.452, 14.252, 5.585], [14.245, 11.468, 6.324], [13.534, 5.811, 13.409], [2.084, 4.737, 10.176], [13.3, 6.963, 9.559], [11.315, 13.059, 8.522], [8.773, 3.407, 0.473], [0.586, 3.218, 5.743], [13.541, 12.139, 2.742], [3.393, 10.586, 13.34], [6.227, 12.696, 10.692], [12.551, 2.811, 0.589], [6.324, 6.888, 8.848], [8.269, 10.653, 4.924], [9.387, 9.27, 10.6], [5.138, 12.616, 3.931], [10.056, 13.08, 12.435], [6.61, 13.057, 0.136], [8.979, 4.374, 9.644], [14.018, 5.845, 2.585], [5.648, 7.04, 4.222], [14.062, 6.914, 5.847], [11.376, 4.789, 11.503], [9.599, 12.655, 2.112], [0.389, 8.719, 8.072], [13.703, 0.274, 0.991], [2.548, 12.517, 0.517], [4.807, 4.659, 14.105], [0.317, 8.952, 0.922], [13.055, 1.074, 11.653], [1.994, 5.529, 1.628], [10.545, 5.455, 0.725], [11.342, 3.624, 4.608], [7.483, 4.531, 12.126], [1.595, 0.889, 2.401], [1.138, 10.445, 10.433], [4.252, 1.328, 4.06], [2.928, 7.673, 10.903], [0.835, 13.111, 9.617], [2.867, 5.536, 7.456], [6.627, 0.797, 13.265]]}}, "structure_relaxed_by_dft": {"cubic_cell_side_angstrom": 14.63, "positions_angstrom": {"As": [[10.457, 1.042, 12.182], [10.386, 1.403, 0.082], [13.304, 10.777, 0.47], [8.552, 10.674, 8.771], [5.462, 10.47, 7.073], [1.726, 0.918, 4.958], [9.763, 0.484, 3.066], [11.844, 9.999, 10.472], [13.12, 0.1, 8.24], [5.182, 7.888, 0.015], [3.939, 3.042, 12.416], [4.099, 1.303, 14.171], [4.223, 1.159, 9.7], [4.256, 7.704, 8.541], [7.844, 8.807, 2.056], [7.862, 4.166, 3.861], [1.747, 5.618, 13.635], [14.221, 7.887, 11.98], [0.042, 9.912, 4.011], [8.605, 9.011, 6.924], [11.998, 12.404, 11.033], [8.594, 7.235, 13.421], [3.035, 10.886, 7.276], [13.707, 3.32, 3.447], [6.204, 11.347, 12.969], [5.638, 5.269, 3.214], [11.304, 6.594, 6.675], [3.297, 12.513, 9.098], [7.594, 1.037, 5.886], [13.098, 3.192, 10.283], [6.571, 12.529, 6.223], [6.43, 8.251, 12.526], [7.254, 6.69, 0.837], [11.242, 11.746, 4.039], [11.74, 8.954, 1.173], [11.072, 6.217, 4.222], [2.59, 12.259, 5.249], [7.586, 1.865, 9.882], [5.569, 6.173, 11.529], [6.197, 10.419, 9.455]], "Se": [[7.491, 1.035, 2.908], [8.331, 0.374, 8.242], [11.306, 9.354, 3.492], [3.777, 4.094, 4.182], [1.531, 3.466, 12.501], [12.229, 9.109, 12.67], [11.014, 9.003, 6.865], [7.856, 3.456, 6.157], [8.631, 6.397, 4.35], [5.639, 2.873, 8.836], [5.812, 9.918, 1.321], [2.594, 14.486, 12.986], [2.383, 10.49, 3.628], [4.179, 14.28, 7.755], [9.829, 0.192, 5.495]], "Te": [[1.955, 2.116, 8.684], [11.47, 2.589, 8.329], [2.732, 7.396, 5.21], [9.321, 9.685, 0.022], [13.534, 14.157, 5.734], [14.121, 11.295, 6.352], [13.575, 5.722, 13.336], [2.006, 4.732, 9.689], [13.288, 7.031, 9.688], [11.285, 12.904, 8.555], [8.697, 3.45, 0.442], [0.705, 3.249, 5.652], [13.721, 12.089, 2.837], [3.569, 10.669, 12.946], [6.331, 12.804, 10.749], [12.531, 2.794, 0.635], [6.644, 6.762, 9.107], [8.306, 10.845, 4.987], [9.384, 9.004, 10.569], [4.974, 12.848, 4.144], [10.056, 13.095, 12.617], [6.505, 13.109, 0.257], [9.21, 4.08, 9.624], [14.036, 5.769, 2.568], [5.448, 7.385, 4.863], [13.902, 6.566, 6.277], [11.367, 4.692, 11.589], [9.735, 12.576, 2.076], [0.29, 8.687, 8.09], [13.76, 0.231, 0.952], [2.431, 12.503, 14.607], [4.548, 4.872, 14.183], [0.433, 8.97, 0.995], [13.048, 1.03, 11.829], [1.913, 5.064, 1.535], [10.535, 5.387, 0.859], [11.381, 3.665, 4.657], [7.704, 4.464, 12.254], [1.577, 0.892, 2.289], [0.621, 10.621, 10.479], [4.263, 1.511, 4.077], [3.139, 7.596, 10.897], [0.772, 13.24, 9.632], [3.354, 5.472, 7.298], [6.549, 0.724, 13.282]]}}, "run_times": ["melt and quench on a learned NEP in LAMMPS, and an anneal on PET-MAD-S 1.6, 6 runs (100 atoms): 1,208 to 1,276 s each on 4 vCPUs (AMD EPYC).", "r²SCAN+rVV10 relaxation in VASP, 6 runs (100 atoms): 1,112 to 1,908 s each on 16 vCPUs (AMD EPYC, Intel Xeon).", "r²SCAN response to a field in VASP, 3 runs (100 atoms): 2,595 to 9,670 s each on 16 vCPUs (AMD EPYC).", "r²SCAN+rVV10 force constants in VASP, 2 runs (100 atoms): 475 to 1,415 s each on 16 vCPUs (Intel Xeon).", "r²SCAN+rVV10 elastic constants in VASP, 6 runs (100 atoms): 1,015 to 1,928 s each on 16 vCPUs (AMD EPYC, Intel Xeon).", "HSE06 levels in VASP, 4 runs (100 atoms): 191 to 318 s each on 16 vCPUs (AMD EPYC).", "r²SCAN optical spectrum in VASP, 4 runs (100 atoms): 684 to 1,162 s each on 16 vCPUs (AMD EPYC).", "r²SCAN response to a field in VASP, with no result: 198 s on 16 vCPUs (AMD EPYC)."]}